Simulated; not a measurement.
{"formula": "MgCdS2", "space_group": "R3m", "property": "relaxed structure and formation energy", "method": {"name": "r²SCAN", "program": "dft", "known_error": "On compounds other than oxides and halides in our tests, it missed measured formation enthalpies by 0.06 eV per atom and volumes by 1.6% on average. Its competing phases and elements may have used any of our builds. Put on one zero, their energies agreed within 0.13 meV per atom in nine of ten, but about one magnetic run in fifty ended in another state."}, "notes": ["A learned potential took the relaxation's first steps, and DFT finished it. No distortion of lower symmetry was looked for, except any that an order of spins or orbitals brings, so the crystal may be unstable against one.", "The hull is built from a list of measured and predicted phases of these elements, in the same method. Most of those were relaxed by a learned potential and then loosely by DFT, which in a few left the potential's cell as it was.", "A label such as S1 counts that element's sites, in the structure's order.", "The formation energy is relative to hcp Mg, hcp Cd and orthorhombic S₈.", "The gap in r²SCAN is typically 20 to 30% too narrow, by our tests."], "values": {"formation_energy_eV_per_atom": -1.223, "energy_above_hull_meV_per_atom": 20, "cohesive_energy_eV_per_atom": 3.4, "band_gap_eV": 2.42, "gap_is_direct": true, "least_direct_gap_eV": 2.42, "density_g_per_cm3": 3.47, "volume_Å3_per_atom": 24.01, "magnetic_order": "none", "dimensions_of_bonding": 3, "is_polar": true, "nearest_neighbours_Å": {"Mg–S": 2.45, "Cd–S": 2.53}, "neighbours": {"Mg": "4 S (1 at 2.45 and 3 at 2.47 Å) [MgS₄ tetrahedron]", "Cd": "4 S (3 at 2.53 and 1 at 2.54 Å) [CdS₄ tetrahedron]", "S1": "3 Mg at 2.47 Å and 1 Cd at 2.54 Å", "S2": "1 Mg at 2.45 Å and 3 Cd at 2.53 Å"}, "lowest_mixture_of_other_formulas": [{"formula": "CdS", "space_group": "P6_3mc", "share_of_atoms": 0.5, "formation_energy_eV_per_atom": -0.81, "structure_is_from": "the Materials Project"}, {"formula": "MgS", "space_group": "Fm-3m", "share_of_atoms": 0.5, "formation_energy_eV_per_atom": -1.677, "structure_is_from": "the Materials Project"}], "energy_above_that_mixture_meV_per_atom": 20}, "structure": {"cell": {"a": 4.082, "c": 19.971}, "sites": [["Mg", "3a", 0, 0, 0], ["Cd", "3a", 0, 0, 0.4981], ["S", "3a", 0, 0, 0.3707], ["S", "3a", 0, 0, 0.8775]], "relaxed_in": "r²SCAN", "before_relaxation": {"source": "a calculated one from the Alexandria database", "space_group": "R3m", "cell": {"a": 4.113, "c": 20.103}, "sites": [["Mg", "3a", 0, 0, 0], ["Cd", "3a", 0, 0, 0.4978], ["S", "3a", 0, 0, 0.3702], ["S", "3a", 0, 0, 0.8774]]}}, "notes_on_the_results": {"notes": ["Through its 4 S, Mg shares corners with 6 Mg (Mg–S–Mg 111°) and 6 Cd. Through its 4 S, Cd shares corners with 6 Mg and 6 Cd (Cd–S–Cd 108°).", "Another structure of this formula, one built by analogy in space group P-4m2, lies 3 meV per atom below the crystal, which counts as a tie, and has nearly the same volume.", "No moments survive from a start with parallel spins.", "The band gap is direct, at Γ."]}, "run_times": {"relaxation_and_ground_state": ["The learned potential PET-MAD, first guess at the structure, which DFT may not use (4 atoms): 20 s on 4 vCPUs (AMD EPYC).", "r²SCAN single point, 2 runs (4 atoms): 7 s (108 k-points, spin-polarised) and 7 s (500 k-points) on 4 vCPUs (AMD EPYC).", "r²SCAN relaxation (4 atoms, 108 k-points, 3 steps): 6 s on 4 vCPUs (AMD EPYC).", "r²SCAN single point with band energies, 2 runs (4 atoms, 108 k-points): 3 s (bands at 3 k-points) and 6 s (bands at 68 k-points) on 4 vCPUs (AMD EPYC).", "Together these used 3.3 vCPU-minutes."]}}